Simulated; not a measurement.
{"formula": "CaAs", "space_group": "P-62m", "property": "band gap", "method": {"name": "HSE06, without phonons or spin–orbit coupling, but for the values that name the coupling", "program": "dft"}, "notes": ["The change that spin–orbit coupling makes to the gap is from HSE06 made self-consistent with it.", "In our tests on 16 gaps under 4 eV, HSE06 with the coupling was 0.2 eV narrower than measured on average, and it can be 1 eV narrower in an ionic crystal."], "caution": "The crystal's structure or ground state is in some doubt; see the notes after the results.", "values": {"band_gap_eV": 0.39, "gap_type": "indirect", "valence_top_at": "Γ", "conduction_bottom_at": "A", "least_direct_gap_eV": 1.6, "least_direct_gap_at": "Γ", "band_gap_with_spin_orbit_eV": 0.29, "least_direct_gap_with_spin_orbit_eV": 1.48}, "structure": {"cell": {"a": 7.831, "c": 5.884}, "sites": [["Ca", "3f", 0.3156, 0, 0], ["Ca", "3g", 0.6497, 0, 0.5], ["As", "2e", 0, 0, 0.2878], ["As", "4h", "1/3", "2/3", 0.2172]], "relaxed_in": "r²SCAN+rVV10", "starting_structure": "a measured one from the Crystallography Open Database"}, "ground_state": {"method": "r²SCAN+rVV10", "program": "dft", "energy_above_hull_meV_per_atom": 0, "band_gap_eV": 0.07, "magnetic_order": "none"}, "notes_on_the_results": {"notes": ["The remaining notes are on the crystal's structure and ground state.", "Learned potentials relaxed some other structures of this formula and put them higher, and DFT didn't calculate them, so one may still be lower."], "on_the_method": {"known_error": "In our tests on 27 semiconductors to which it gave under 1 eV, HSE06 missed the measured gap by 0.2 eV on average."}}, "run_times": {"this_property": ["HSE06 single point with band energies, 3 runs (12 atoms): from 45 s (3×3×3 k-mesh, bands at 2 k-points) to 1.9 min (80 k-points, bands at 2 k-points) on 16 vCPUs (AMD EPYC), summing to 3.8 min.", "r²SCAN+SOC single point with band energies (12 atoms, 80 k-points, with a search for the band edges): 1.7 min on 16 vCPUs (AMD EPYC).", "HSE06+SOC single point (12 atoms, 36 k-points): 5.6 min on 16 vCPUs (AMD EPYC).", "r²SCAN single point, 2 runs (12 atoms): 12 s (36 k-points) and 18 s (441 k-points) on 4 vCPUs.", "r²SCAN single point with band energies (12 atoms, 96 k-points, bands at 65 k-points): 13 s on 16 vCPUs (AMD EPYC).", "r²SCAN single point with band energies, 2 runs (12 atoms, 96 k-points): 12 s (bands at 12 k-points) and 32 s (bands at 6 k-points) on 4 vCPUs (AMD EPYC).", "Together these used 3.1 vCPU-hours."]}}